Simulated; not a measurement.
{"formula": "Hg3O2(SO4)", "space_group": "P3_121", "property": "electric field gradients and quadrupole couplings", "method": {"name": "r²SCAN+rVV10", "program": "dft", "known_error": "These runs use's own PAW data, which differ from the ground state's."}, "notes": ["The gradients are for atoms at rest. Vzz is the tensor's principal value of largest size. A coupling is the size of eQVzz/h, for the isotope's tabulated quadrupole moment Q (Stone, IAEA, INDC(NDS)-0833, 2021). A site's number counts its element's sites in the structure's order.", "Spin–orbit coupling is left out, which can move the gradients at and beside Hg. In our tests it moved some heavy elements' by next to nothing, and Bi's in Bi₂Se₃ by over half."], "caution": "Some of these results are doubtful; see the notes after them.", "structure": {"cell": {"a": 7.06, "c": 10.008}, "sites": [["Hg", "3a", 0.2933, 0, "1/3"], ["Hg", "6c", 0.1916, 0.6843, 0.0173], ["S", "3a", 0.7711, 0, "1/3"], ["O", "6c", 0.0302, 0.1912, 0.9281], ["O", "6c", 0.1129, 0.7036, 0.7657], ["O", "6c", 0.1507, 0.6725, 0.285]], "relaxed_in": "r²SCAN+rVV10", "starting_structure": "a calculated one from the Materials Project"}, "values": {"sites": {"Hg1": {"Vzz_1e21_V_per_m2": -51.5, "asymmetry": 0.11, "Vzz_axis": "towards a neighbouring O", "isotope": "201Hg", "quadrupole_coupling_size_MHz": 482, "highest_NQR_line_MHz": 242}, "Hg2": {"Vzz_1e21_V_per_m2": -41.8, "asymmetry": 0.33, "Vzz_axis": "towards a neighbouring O", "isotope": "201Hg", "quadrupole_coupling_size_MHz": 391, "highest_NQR_line_MHz": 199}, "S": {"Vzz_1e21_V_per_m2": -0.65, "asymmetry": 0.83, "isotope": "33S", "quadrupole_coupling_size_MHz": 1.1, "highest_NQR_line_MHz": 0.607}, "O1": {"Vzz_1e21_V_per_m2": 13.2, "asymmetry": 0.08, "isotope": "17O", "quadrupole_coupling_size_MHz": 8.16, "highest_NQR_line_MHz": 2.44}, "O2": {"Vzz_1e21_V_per_m2": 13.1, "asymmetry": 0.11, "isotope": "17O", "quadrupole_coupling_size_MHz": 8.12, "highest_NQR_line_MHz": 2.43}, "O3": {"Vzz_1e21_V_per_m2": -10.1, "asymmetry": 0.28, "isotope": "17O", "quadrupole_coupling_size_MHz": 6.25, "highest_NQR_line_MHz": 1.85}}}, "ground_state": {"method": "r²SCAN+rVV10", "program": "dft", "energy_above_hull_meV_per_atom": 0, "magnetic_order": "none"}, "notes_on_the_results": {"notes": ["We haven't compared a gradient at Hg1 and Hg2 with measurement, so the known error doesn't cover it.", "Where the asymmetry is near 1, Vzz's sign and axis say little.", "The remaining notes are on the crystal's structure and ground state.", "At its size, the gap in r²SCAN+rVV10 is typically 20 to 40% too narrow, by our tests, and can be under half the real one."]}, "run_times": {"this_property": ["r²SCAN+rVV10 single point with electric field gradients (30 atoms, 108 k-points): 3.1 min on 4 vCPUs (Intel Xeon)."]}}